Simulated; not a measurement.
{"formula": "Mo", "space_group": "Im-3m", "property": "dilute substitutional solute", "of": {"solute": "Ca"}, "method": {"name": "r²SCAN supercell, relaxed in a fixed cell and corrected for its strain", "program": "dft", "known_error": "In pure non-magnetic metals, plain r²SCAN missed 22 measured heats of solution by 0.13 eV on average and up to 0.5, 32 changes of volume by 0.6 Å³ and up to 3.8, with transition metals' the worst, and 18 bindings with a vacancy by 0.07 eV and up to 0.2, and all three heats at saturation were 0.3 to 0.7 eV too high."}, "notes": ["One atom of Ca took the place of one of Mo in a supercell of 54 atoms that repeats every 9.5 Å, and the atoms were relaxed in the fixed cell.", "No site between the atoms was calculated. Each relaxation kept its starting symmetry, so a lower form with less would have been missed. Zero-point motion and the entropy of vibrations are left out."], "values": {"replaces": "Mo", "heat_of_solution_from_its_element_eV": 2.74, "heat_of_solution_at_saturation_eV": 2.74, "change_of_volume_Å3_per_solute_atom": 5.6, "strongest_binding_with_a_neighbouring_vacancy_eV": 0.62}, "structure": {"cell": {"a": 3.151}, "sites": [["Mo", "2a", 0, 0, 0]], "relaxed_in": "r²SCAN", "starting_structure": "a measured one from the Crystallography Open Database"}, "ground_state": {"method": "r²SCAN", "program": "dft", "energy_above_hull_meV_per_atom": 0, "magnetic_order": "none"}, "notes_on_the_results": {"notes": ["Its heat of solution is 2.74 eV, counted from fcc Ca (space group Fm-3m). None of the compounds of Ca that were calculated would form first, so the heat at saturation is the same. The higher that is, the less dissolves.", "Relaxing moves the nearest atoms: 14 Mo by 0.05 Å outwards on average. By the cell's stress and the host's bulk modulus, each atom of Ca would swell the crystal by 5.6 Å³, or 36% of a mean atom's volume. For the fixed cell's strain, 0.02 eV has been taken off its energy there. No moment was put on the solute.", "Its binding energy with a vacancy of Mo at 2.73 Å is 0.62 eV, so they attract. There the Ca moves 0.53 Å towards the empty site, which is 19% of the way. With other neighbours it is −0.35 eV for Mo at 3.15 Å. Each is counted from the solute and the vacancy in cells of their own, with every cell corrected for its strain."]}, "run_times": {"this_property": ["Choice of a supercell: 3 s on 16 vCPUs (Intel Xeon).", "r²SCAN single point, 3 runs (1 atom, 24×24×24 k-mesh): 4 to 5 s each on 4 vCPUs (AMD EPYC), summing to 14 s.", "r²SCAN single point, 8 runs: from 22 s (53 atoms, 3×3×3 k-mesh, spin-polarised) to 3.0 min (53 atoms, 256 k-points) on 16 vCPUs (AMD EPYC), summing to 9.8 min.", "r²SCAN relaxation in a fixed cell, 8 runs (3×3×3 k-mesh): from 13 s (54 atoms, 4 steps) to 59 s (53 atoms, 6 steps) on 16 vCPUs (AMD EPYC), summing to 3.9 min.", "Together these used 3.7 vCPU-hours.", "Its runs, timed or not, include those on the perfect crystal, but not any shared ones behind its elements' energies and its competing phases."]}}